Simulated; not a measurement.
{"formula": "C12H10Br2O3", "space_group": "P-1", "property": "band gap", "method": {"name": "HSE06, without phonons or spin–orbit coupling, but for the values that name the coupling", "program": "dft", "known_error": "In our tests on crystals of molecules or rare-gas atoms, HSE06's gap was 2 to 4.6 eV narrower than our G₀W₀'s and 3.8 narrower than one measured band gap, though 0.3 above one edge of absorption."}, "notes": ["HSE06's band edges were sought on its k-mesh, at points where the ground state's bands lie at or near their edges, and where its own levels pointed to a narrower gap. So a place that symmetry doesn't fix is usually taken from those bands, and is only rough.", "Coordinates of k are in the reciprocal axes of the conventional cell."], "values": {"band_gap_eV": 4.19, "gap_type": "indirect", "valence_top_at": "zone-boundary point k = (0, 0.5, −0.5)", "conduction_bottom_at": "near k = (−0.33, 0.11, 0.01)", "least_direct_gap_eV": 4.24, "least_direct_gap_at": "near k = (−0.31, 0.31, 0.05)", "band_gap_with_spin_orbit_eV": 4.19}, "structure": {"cell": {"a": 6.144, "b": 8.031, "c": 11.532, "alpha": 91.06, "beta": 96.02, "gamma": 89.34}, "sites": [["C", "2i", 0.0648, 0.163, 0.3041], ["C", "2i", 0.1168, 0.8157, 0.8965], ["C", "2i", 0.1095, 0.2077, 0.1783], ["C", "2i", 0.1335, 0.3115, 0.3774], ["C", "2i", 0.1857, 0.8694, 0.7128], ["C", "2i", 0.1882, 0.3864, 0.1876], ["C", "2i", 0.1895, 0.2523, 0.8396], ["C", "2i", 0.2007, 0.9674, 0.8321], ["C", "2i", 0.2001, 0.4342, 0.3126], ["C", "2i", 0.2669, 0.6812, 0.8576], ["C", "2i", 0.305, 0.7119, 0.7478], ["C", "2i", 0.404, 0.193, 0.9026], ["H", "2i", 0.1073, 0.8333, 0.9897], ["H", "2i", 0.127, 0.3169, 0.471], ["H", "2i", 0.106, 0.3468, 0.8878], ["H", "2i", 0.1496, 0.0492, 0.3348], ["H", "2i", 0.2072, 0.2942, 0.7513], ["H", "2i", 0.236, 0.1267, 0.1469], ["H", "2i", 0.3235, 0.5758, 0.9099], ["H", "2i", 0.3917, 0.6354, 0.6894], ["H", "2i", 0.4043, 0.2024, 0.9973], ["H", "2i", 0.4529, 0.7453, 0.1242], ["O", "2i", 0.0596, 0.1043, 0.8346], ["O", "2i", 0.2314, 0.4735, 0.1082], ["O", "2i", 0.4128, 0.0203, 0.8679], ["Br", "2i", 0.3007, 0.9872, 0.5878], ["Br", "2i", 0.3011, 0.644, 0.3675]], "relaxed_in": "r²SCAN+rVV10", "starting_structure": "a measured one from the Crystallography Open Database"}, "ground_state": {"method": "r²SCAN+rVV10", "program": "dft", "energy_above_hull_meV_per_atom": 318, "band_gap_eV": 3.07, "magnetic_order": "none"}, "notes_on_the_results": {"notes": ["Spin–orbit coupling doesn't change the gap in r²SCAN on this structure, and so is taken not to change HSE06's.", "The remaining notes are on the crystal's structure and ground state.", "Its volume ends 6% smaller than in the measured structure from which it began. The calculation leaves out thermal and zero-point expansion."]}, "run_times": {"this_property": ["HSE06 single point with band energies (54 atoms, 12 k-points, bands at 8 k-points): 44 s on 16 vCPUs (Intel Xeon).", "r²SCAN single point, 2 runs (54 atoms): 7 s (16 k-points) and 11 s (72 k-points) on 16 vCPUs.", "r²SCAN single point with band energies, 2 runs (54 atoms, 16 k-points): 26 s (bands at 82 k-points) and 26 s (bands at 53 k-points) on 16 vCPUs (Intel Xeon).", "r²SCAN+SOC single point with band energies (54 atoms, 16 k-points, with a search for the band edges over many further k-points): 38 s on 16 vCPUs (Intel Xeon).", "Together these used 41 vCPU-minutes.", "Of these, the runs added for a study of the band edges with spin–orbit coupling (methods run: r²SCAN, r²SCAN+SOC) used 29 vCPU-minutes.", "A calculation may also rest on runs that weren't added for it."]}}